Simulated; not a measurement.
{"formula": "FeSi4P4", "space_group": "P1", "property": "point defect", "of": {"defect": "P vacancy", "site": ["P", "1a", 0.7637, 0.6423, 0.5646]}, "method": {"name": "DD-RSH-CAM supercell at one k-point, with the atoms held where r²SCAN left them after a search in PBEsol, and corrected for its size", "program": "VASP 6.6.1, with our DFT code for the band gap and the permittivities, and pydefect 0.10.1 for the correction"}, "notes": ["Each charge's spin was chosen at a k-point that splits degenerate levels, and in PBEsol unless another came close there, so a higher one may be the true one.", "The remaining notes are on the crystal's structure and ground state.", "The gap in r²SCAN is typically 20 to 30% too narrow, by our tests."], "caution": "Some of these results are doubtful; see the notes after them.", "structure": {"cell": {"a": 4.873, "b": 5.545, "c": 6.06, "alpha": 85.34, "beta": 68.37, "gamma": 70.39}, "sites": [["Fe", "1a", 0, 0, 0], ["Si", "1a", 0.2385, 0.3382, 0.431], ["Si", "1a", 0.3458, 0.5999, 0.8853], ["Si", "1a", 0.681, 0.7771, 0.2165], ["Si", "1a", 0.8473, 0.9715, 0.6973], ["P", "1a", 0.1568, 0.0112, 0.3092], ["P", "1a", 0.3296, 0.2194, 0.7686], ["P", "1a", 0.6341, 0.3998, 0.1177], ["P", "1a", 0.7637, 0.6423, 0.5646]], "relaxed_in": "r²SCAN", "starting_structure": "a calculated one from the Materials Project"}, "values": {"host_band_gap_eV": 1.45}, "ground_state": {"method": "r²SCAN", "program": "our DFT code", "energy_above_hull_meV_per_atom": 0, "magnetic_order": "none"}, "notes_on_the_results": {"notes": ["Charges from +3 to −3 were calculated, in a supercell of 63 atoms whose images lie 9.5 Å apart. There, at one mean-value k-point, away from Γ, VASP relaxed 23 defect structures with PBEsol, and then, with r²SCAN, the best at each charge that the defect held. A relaxation stops, often at its first step in the second functional, once it is predicted to gain under 4 meV more in the first or 8 meV in the second, and that gain is counted. One that runs out of steps may have up to 50 meV left. The size correction (after Kumagai and Oba) uses a static permittivity of 16.7 to 20.0 by axis. Of three sites it is on the one that is lowest at a charge of +1, by 0.23 and 0.43 eV in PBEsol. Its other charges were started only there, and on another site its levels may differ. Of the four sites that P has, only three were calculated.", "VASP then ran DD-RSH-CAM on five of the defect's structures and on the perfect cell, with the atoms held. Those are the states that were stable in r²SCAN or might become so, and the hybrid hasn't tested any other charge. The valence-band top is the perfect cell's highest level, moved by r²SCAN's step from its k-point to the true top, and the gap of 1.5 eV is DD-RSH-CAM's by our DFT code. DD-RSH-CAM's share of exact exchange falls from 100% at short range to 7% at long range, which is the inverse of the crystal's electronic permittivity, and is half way between at 0.4 Å. Where a band edge is made of d levels whose shell isn't full, DD-RSH-CAM's gap can be far too wide: by 1 to 3 eV in the monoxides from MnO to NiO (Liu et al., 2020, J. Phys.: Condens. Matter 32, 015502). In our tests it is 0.7 eV too wide in TiO₂, whose shell is empty, and in LiCoO₂, whose cobalt has no moment, it is 6.5 eV where HSE06 gives 4.2.", "As the Fermi level rises through the gap, the defect's charge seems to go from +1 to 0, then −1. (+1/0) isn't settled, and came out 0.45 eV above the valence-band top and 1.00 eV below the conduction-band bottom. (0/−1) isn't settled, and came out 1.33 eV above the valence-band top and 0.13 eV below the conduction-band bottom.", "Counting from the valence-band top, the study from r²SCAN's energies, in HSE06's gap of 1.9 eV, has (+1/0) at 1.29 eV; (0/−1) at 1.45 eV; (−1/−2) at 1.73 eV. That puts (+1/0) 0.58 eV, (0/−1) 0.42 eV and (−1/−2) 0.14 eV below HSE06's conduction-band bottom.", "At a charge of +1, its 4 nearest Si (at first 2.25 to 2.31 Å away) move by up to 0.2 Å outwards and 0.3 Å inwards. At a charge of 0, with one unpaired electron and 75% of the atoms' spin on two Fe, its 4 nearest Si (at first 2.25 to 2.31 Å away) move by up to 0.1 Å outwards and 0.3 Å inwards. At a charge of −1, with two unpaired electrons and 54% of the atoms' spin on one Fe, its 4 nearest Si (at first 2.25 to 2.31 Å away) move by up to 0.4 Å inwards.", "At a charge of 0, DD-RSH-CAM leaves a force of 0.8 eV/Å, net of any in the perfect cell, on an atom, so that state might gain up to some tenths of an eV by relaxing.", "At a charge of 0 the host's own atoms have taken moments in the hybrid, which the runs without spin lack. That can make it far too stable, so these levels and energies can't be trusted.", "The study in r²SCAN has these doubts, which the hybrid hasn't tested. A separate search, for the crystal's doping limits, found this defect lower, with a formation energy at the valence-band top of 3.78 eV at a charge of −1, 5.42 eV at −2 and 7.54 eV at −3, though perhaps on another site. So a stable charge or a level may be missing or wrong here.", "In r²SCAN another spin lay about as low at a charge of −1. The hybrid wasn't run with that spin, so such a charge may be more stable than it seems here."], "on_the_method": {"known_error": "This sort of defect wasn't checked systematically, but donors' levels deeper than 0.1 eV were 0.4 eV from measured ones on average, and anion vacancies' 0.2 eV."}}, "run_times": {"this_property": ["Our DFT code, r²SCAN DFPT permittivity and Born charges with their ground state (9 atoms, 120 k-points, further k-points of its own for the field's response): 43 s on 16 vCPUs (AMD EPYC).", "Our DFT code, RPA@r²SCAN dielectric matrix at one q-point with its ground state (9 atoms, 4 k-points, 1,285 empty bands, 150 eV screening cutoff): 20 s on 16 vCPUs (Intel Xeon).", "Our DFT code, DD-RSH-CAM single point (9 atoms, 120 k-points): 3.0 min on 16 vCPUs (Intel Xeon).", "Our DFT code, DD-RSH-CAM's screened stand-in single point with band energies (9 atoms, 120 k-points, bands at 8 k-points): 2.8 min on 16 vCPUs (Intel Xeon).", "Our DFT code, r²SCAN single point (9 atoms, 75 k-points): 10 s on 4 vCPUs (Intel Xeon 6975P-C).", "Our DFT code, HSE06 single point with band energies (9 atoms, 120 k-points, bands at 8 k-points): 3.6 min on 16 vCPUs (AMD EPYC).", "Our DFT code, r²SCAN single point with band energies (9 atoms, 150 k-points, bands at 4 k-points): 14 s on 4 vCPUs (Intel Xeon 6975P-C).", "Our DFT code, r²SCAN DFPT Γ-point phonons, permittivity and Born charges with their ground state (9 atoms, 120 k-points, further k-points of its own for the field's response): 60 s on 16 vCPUs (AMD EPYC).", "pydefect, finite-size charge corrections, 29 runs: 1 to 4 s each on 4 vCPUs, summing to 53 s.", "Its runs, timed or not, include those on the perfect crystal, and the semilocal search for the defect's structures."]}}